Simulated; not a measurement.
{"formula": "Li2ZnSnSe4", "space_group": "Pc", "property": "point defect", "of": {"defect": "Sn on Zn's site"}, "method": {"name": "r²SCAN supercell at one k-point, searched from several starting structures in PBEsol, corrected for its size, and set against HSE06's band edges", "program": "VASP 6.6.1, with our DFT code for the band edges and the permittivity, and pydefect 0.10.1 for the correction"}, "notes": ["Charges from +2 to −2 were calculated, in a supercell of 48 atoms whose images lie 9.8 Å apart. There, at one mean-value k-point, away from Γ, VASP relaxed 19 defect structures with PBEsol, and then, with r²SCAN, the best at each charge that the defect held. A relaxation stops, often at its first step in the second functional, once it is predicted to gain under 4 meV more in the first or 8 meV in the second, and that gain is counted. One that runs out of steps may have up to 50 meV left. The size correction (after Kumagai and Oba) uses a static permittivity of 7.5 to 8.3 by axis.", "The remaining notes are on the crystal's structure and ground state.", "The gap in r²SCAN is typically 20 to 30% too narrow, by our tests."], "caution": "Some of these results are doubtful; see the notes after them.", "values": {"host_band_gap_eV": 2.57, "stable_charges": [2, 1, 0, -1, -2], "transition_levels": [{"charges": "+2/+1", "above_valence_band_eV": 1.16, "below_conduction_band_eV": 1.42}, {"charges": "+1/0", "above_valence_band_eV": 1.41, "below_conduction_band_eV": 1.16}, {"charges": "0/-1", "above_valence_band_eV": 2.42, "below_conduction_band_eV": 0.16}, {"charges": "-1/-2", "above_valence_band_eV": 2.53, "below_conduction_band_eV": 0.05}], "formation_energy_with_fermi_level_at_valence_band_top_eV": {"+2": -1.62, "+1": -0.46, "0": 0.95, "-1": 3.37, "-2": 5.89}, "formation_energy_with_fermi_level_in_mid_gap_eV": 0.83, "growth_for_these_energies": {"favours_the_defect": "most", "chemical_potentials_from_elements_at_0_K_eV": {"Sn": -0.34, "Zn": -1.25}, "in_equilibrium_with": ["solid Li₂SnSe₃ from the Materials Project", "solid SnSe from the Materials Project"]}, "opposite_growth": {"chemical_potentials_from_elements_at_0_K_eV": {"Sn": -1.61, "Zn": -1.7}, "in_equilibrium_with": ["elemental Se", "solid ZnSe from the Materials Project", "solid Li₂Se from the Materials Project"], "adds_to_formation_energy_eV": 0.83}, "unpaired_electrons": {"+2": 0, "+1": 1, "0": 0, "-1": 1, "-2": 0}, "capture_of_a_carrier": {"charge_before": 0, "captures": "hole", "zero_phonon_line_eV": 1.41, "relaxation_energy_eV": 0.53, "mean_phonon_energy_meV": 19, "huang_rhys_factor": 27.9, "classical_barrier_to_nonradiative_capture_eV": 0.37, "emission_peak_if_radiative_eV": 0.89, "emission_width_at_300_K_eV": 0.4}}, "structure": {"cell": {"a": 6.732, "b": 7.068, "c": 10.738, "beta": 128.78}, "sites": [["Li", "2a", 0, 0.1598, 0], ["Li", "2a", 0.2534, 0.335, 0.755], ["Zn", "2a", 0.7475, 0.3249, 0.2509], ["Sn", "2a", 0.4995, 0.1729, 0.5028], ["Se", "2a", 0.1166, 0.1822, 0.4982], ["Se", "2a", 0.382, 0.3277, 0.2515], ["Se", "2a", 0.6275, 0.1673, 0.0086], ["Se", "2a", 0.8689, 0.3455, 0.7507]], "relaxed_in": "r²SCAN", "starting_structure": "a measured one from the Crystallography Open Database"}, "ground_state": {"method": "r²SCAN", "program": "our DFT code", "energy_above_hull_meV_per_atom": 0, "magnetic_order": "none"}, "notes_on_the_results": {"notes": ["Aligned by the mean electrostatic potential, HSE06's valence-band top lies 0.31 eV below r²SCAN's, and its conduction-band bottom 0.19 eV above r²SCAN's, whose gap is 2.07 eV with the supercell's settings. These values leave out spin–orbit coupling, which narrows the ground state's gap by 0.10 eV. Unless it is said below, a deep level stays put while those edges move, so its depth changes by that edge's shift.", "At a charge of +2, it has 4 Se at 2.54 Å, where Zn had 4 Se at 2.46 Å. At a charge of +1, with one unpaired electron and 90% of the atoms' spin on one Sn and four Se, it has 4 Se at 2.69 to 2.72 Å, where Zn had 4 Se at 2.46 Å. At a charge of 0, it has 4 Se at 2.77 to 2.93 Å, where Zn had 4 Se at 2.46 Å, and lies 0.5 Å off the site, and one Se atom has moved 0.8 Å away from the defect's site. At a charge of −1, with one unpaired electron and 79% of the atoms' spin on one Sn and three Se, it has 4 Se at 2.69 to 2.89 Å, where Zn had 4 Se at 2.46 Å, and lies 0.7 Å off the site. At a charge of −2, it has 4 Se at 2.58 to 2.91 Å, where Zn had 4 Se at 2.46 Å, and lies 1.0 Å off the site, and 3 Se atoms have moved 0.8 to 0.9 Å off their sites.", "At a charge of 0 the defect can capture a hole from the valence-band top, which frees 1.41 eV. The atoms then move, by 8.1 amu^½ Å in mass-weighted distance, and give 0.53 eV to phonons, so the emission peaks at 0.89 eV. Of that relaxation, 0.10 eV is the correction for the cell's size, mostly for the ions' polarisation beyond it. The motion and its forces are only those within the cell. By the forces that set off that motion, the phonons' mean energy is 19 meV, and so the Huang–Rhys factor is 28. That makes the band 0.24 eV wide at half its height in the cold, and 0.40 eV at 300 K. The two states' parabolas cross 0.37 eV up, which is the classical barrier to capture without light. Any error in HSE06's gap passes into these energies. Stiff modes rule the phonons' mean energy, so the Huang–Rhys factor is a lower bound. In our tests in GaN, this method's emission peaks were 0.15 to 0.9 eV too low.", "That near the conduction-band bottom, and at so high a charge, (−1/−2) may not lie in the gap at all, given the error of the correction for the cell's size.", "With the Fermi level less than 0.81 eV above the valence-band top its energy is below zero, so it would form until it had pushed the Fermi level back.", "The level (0/−1) lies inside r²SCAN's own conduction band, and would leave the gap if it moved with that edge to HSE06's. The level (−1/−2) lies inside r²SCAN's own conduction band, and would leave the gap if it moved with that edge to HSE06's. The charge −1 is stable by only 0.06 eV, which is within this method's error, so it may not be stable at all. Only the nearest neighbours are listed, so longer bonds may be left out. HSE06 often makes so wide a gap too narrow, by a few tenths of an eV or, in the widest, by over 2 eV, so levels may lie further from one edge or both than is given, and one just inside the true gap may be missed. The edges' error also passes into the formation energies of charged states, and of those with a shallow or localised carrier."], "on_the_method": {"known_error": "This sort of defect wasn't checked systematically, but donors' levels deeper than 0.1 eV were 0.4 eV from measured ones on average, and anion vacancies' 0.6 eV; formation energies were 0.5 eV off for Schottky and Frenkel pairs, nearly all in halides, and a like calculation of neutral oxygen vacancies was 0.8 eV off."}}, "run_times": {"this_property": ["Our DFT code, r²SCAN single point (16 atoms, 36 k-points): 26 s on 4 vCPUs (Intel Xeon).", "Our DFT code, HSE06 single point with band energies (16 atoms, 36 k-points, bands at 3 k-points): 4.6 min on 16 vCPUs (Intel Xeon).", "Our DFT code, r²SCAN single point with band energies (16 atoms, 54 k-points, bands at 4 k-points): 28 s on 4 vCPUs (Intel Xeon).", "Our DFT code, r²SCAN DFPT Γ-point phonons, permittivity and Born charges with their ground state (16 atoms, 36 k-points, further k-points of its own for the field's response): 2.0 min on 16 vCPUs (AMD EPYC).", "pydefect, finite-size charge corrections, 20 runs: 2 to 3 s each on 4 vCPUs (AMD EPYC), summing to 47 s.", "Its runs, timed or not, include those on the perfect crystal, and any on an element, but not those behind its hull of competing phases."]}}